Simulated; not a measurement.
{"material": "amorphous SiO₂/largely crystalline HfO₂ with an oxide layer of 75% Zr and 25% Nd", "family": "dipole layers between amorphous silica and largely crystalline hafnia", "design": {"dopant": "Zr", "codopant": "Nd", "share": 25}, "added_cations_1e14_per_cm2": {"Nd": 1.81, "Zr": 5.44}, "method": "Learned potentials made this structure. NEP89 quenched the two films, and PET-MAD relaxed them, and then, with every mass set to 25 u, melted the middle of the stack at 5000 K, held it at 3200 K for 4.5 ps, cooled it to 1400 K in 9 ps and then to 100 K, and relaxed it. r²SCAN in our DFT code at 500 eV (PAW, Γ point, dipole correction) then relaxed it for up to 12 steps, towards 0.12 eV/Å. Atoms tagged 0 stayed where the potentials put them, and those tagged 2 moved as one body. The undoped stacks' and crystalline oxides' values were calculated beforehand in our DFT code, with the same PAW files. A threshold shift is the vacuum step of a blank, which is the same stack with a layer of HfO₂, less this stack's. The learned potential is poor for open 4f shells, so it melted La in place of Nd, and only the DFT relaxation tells the two apart. There Nd is trivalent, with its 4f electrons held in the core, so their levels are left out of the gap.", "check_against_measurements": "This method missed its check: for six elements, differences between mean shifts were 0.32 V off, where 0.25 was allowed and predicting no change gives 0.44. That supports a large change's direction, and not its size. The other quantities are unchecked. No measured shift was compared for Nd. No measured shift was compared for Zr.", "limits": "There is no silicon channel, gate metal or fixed charge, and the layer was put at the interface by hand. The potentials have no explicit long-range electrostatics. PET-MAD's energies favour large dipoles more than r²SCAN's do, so it probably exaggerates differences between layers. The slab's free faces can set its gap. The melt's height is fixed by an assumed volume for each oxide, which the added thickness mostly repeats.", "note": "This is one small glass. Its step scatters from glass to glass by 0.6 to 1.2 V, depending on the layer, so only the mean of many is a prediction. A state's shares are as our DFT code divides it among the atoms, and another division would give other shares.", "caution": "Some of these results are doubtful; see the notes after them.", "zero_of_the_shifts": "The blank only adds HfO₂ to HfO₂, which should shift nothing, yet its vacuum step lies 0.26 ± 0.05 V from that of the stack with no layer, for an unknown cause. So the zero of these shifts is unsure by about that much, and those from the blank were mostly more negative than the measured ones. This layer's mean shift is negative from the blank and positive from the stack with no layer, so the calculation doesn't show which way it moves a threshold.", "threshold_shift_of_all_cells_V": {"mean": -0.208, "standard_error": 0.073, "cells": 128, "mean_from_the_stack_with_no_layer": 0.056}, "r2SCAN": {"vacuum_step_hafnia_less_silica_eV": -1.752, "slab_gap_eV": 3.848, "highest_filled_state_shares": {"O": 0.95, "Si": 0.02, "Hf": 0.0, "Nd": 0.01, "Zr": 0.01}, "lowest_empty_state_shares": {"O": 0.38, "Si": 0.0, "Hf": 0.6, "Nd": 0.0, "Zr": 0.02}, "threshold_shift_V": 0.329, "largest_force_left_eV_per_angstrom": 0.074, "dopants": {"Nd": {"effective_coordination_number": 5.61, "oxygen_bond_angstrom": 2.391, "share_of_its_oxygens_on_Si": 0.38, "share_of_its_oxygens_on_Hf": 0.31}, "Zr": {"effective_coordination_number": 4.99, "oxygen_bond_angstrom": 2.054, "share_of_its_oxygens_on_Si": 0.48, "share_of_its_oxygens_on_Hf": 0.36}}, "Si_O_Si_bridges": 41, "oxygens_on_one_Si": 14, "O_O_bonds": 0}, "structure_from_the_learned_potentials": {"cell_angstrom": [10.5, 10.5, 29.0], "elements": "O O Si O O O O O O Si Si O Si Si Si O O O Si O O O Si O O O Si Si O O Si O O O Si O Si O O Si O O O O O Si O Si O Si Si O O Si Si Si O O O O O Si O O O O Si Si O O O O Hf Hf O Hf O O Hf O Hf O O Hf Hf O Hf O Hf O O O O O O Hf O O O O O Hf O Hf O O Hf Hf O O Hf O O O O O O O O O Hf O O O O Hf O O Hf Hf Hf O O Hf O Hf Hf O O O O O Hf O O Nd O O Zr O O Zr Nd O Zr Zr O O Zr Zr O O O O O O O", "tags": "10000100011111010100010000011110100100011101110110011100100100010010101011121212111122212122221111112211112121212221212212112212111122222222112211111111111111111111111", "positions_angstrom": [[5.484, 4.501, 10.055], [2.27, 1.735, 8.272], [4.449, 5.534, 6.074], [8.019, 7.15, 5.082], [8.524, 3.012, 6.306], [0.43, 4.399, 10.284], [5.318, 6.712, 5.334], [0.569, 9.319, 8.522], [6.514, 10.289, 7.572], [3.009, 0.778, 9.468], [2.602, 5.12, 12.082], [5.745, 8.75, 9.578], [9.353, 1.483, 12.376], [8.473, 9.855, 16.556], [6.81, 8.898, 8.389], [9.729, 5.308, 12.854], [5.598, 1.404, 5.709], [8.331, 9.04, 9.014], [6.651, 0.181, 5.974], [6.735, 7.722, 7.28], [9.37, 0.597, 7.725], [3.616, 3.417, 19.364], [8.494, 4.187, 7.419], [1.124, 5.967, 8.197], [9.398, 8.479, 6.773], [2.342, 7.92, 7.051], [1.857, 1.486, 6.684], [9.552, 3.609, 10.1], [4.472, 0.55, 10.239], [8.97, 10.416, 12.549], [6.836, 3.09, 13.483], [7.057, 4.287, 8.119], [3.208, 1.622, 12.996], [2.818, 5.676, 5.98], [5.484, 4.293, 8.464], [1.946, 1.14, 10.713], [4.62, 2.615, 6.207], [8.17, 0.663, 5.537], [8.886, 5.684, 7.003], [5.086, 9.614, 10.828], [1.815, 3.663, 12.342], [7.904, 6.93, 11.954], [1.88, 10.378, 6.452], [4.001, 8.801, 11.691], [9.554, 2.166, 10.901], [1.077, 5.803, 9.8], [4.791, 5.529, 7.67], [4.882, 3.789, 11.354], [6.351, 9.815, 11.863], [1.972, 9.331, 7.686], [1.638, 6.504, 6.731], [8.342, 4.477, 10.811], [9.9, 5.818, 15.681], [8.23, 5.359, 12.195], [9.27, 1.555, 6.402], [6.573, 7.714, 5.66], [0.248, 6.991, 10.536], [0.367, 1.914, 6.125], [4.869, 4.063, 5.474], [5.899, 2.85, 12.18], [4.868, 2.918, 7.808], [9.285, 6.987, 6.12], [3.149, 9.836, 8.678], [4.19, 4.872, 12.378], [9.59, 3.572, 8.447], [6.321, 9.27, 5.187], [2.523, 2.283, 11.717], [9.541, 9.507, 8.029], [8.086, 8.277, 16.849], [3.066, 2.214, 5.887], [2.525, 5.675, 10.545], [0.346, 6.641, 5.729], [4.915, 5.359, 19.139], [7.8, 4.297, 17.948], [9.564, 8.619, 19.348], [3.192, 0.787, 22.381], [6.108, 3.573, 18.926], [8.442, 9.879, 21.902], [5.089, 9.331, 19.008], [6.691, 7.474, 23.916], [8.385, 10.175, 19.8], [1.564, 2.945, 15.779], [10.127, 6.033, 20.371], [5.071, 2.078, 19.796], [10.192, 6.035, 22.392], [3.188, 4.661, 23.866], [8.445, 3.37, 23.489], [3.188, 5.234, 17.635], [4.943, 8.622, 23.486], [6.677, 0.813, 20.293], [1.443, 7.151, 22.1], [4.94, 1.906, 22.095], [4.942, 7.153, 22.098], [3.19, 9.911, 23.849], [8.594, 0.401, 17.874], [8.404, 7.03, 19.792], [0.853, 3.771, 18.546], [1.215, 8.856, 12.849], [0.181, 1.51, 13.365], [1.474, 7.762, 15.995], [10.19, 7.473, 23.915], [3.192, 6.034, 22.392], [3.351, 0.737, 20.27], [10.004, 2.187, 18.313], [4.004, 2.274, 16.425], [6.952, 8.698, 19.628], [6.691, 6.037, 22.389], [2.64, 3.25, 17.545], [10.196, 2.22, 23.909], [5.09, 0.83, 18.267], [8.442, 8.625, 23.487], [1.85, 10.334, 14.939], [8.447, 4.629, 21.909], [1.446, 1.905, 22.09], [1.437, 9.876, 21.902], [8.793, 6.01, 18.15], [6.694, 9.917, 23.858], [4.778, 7.362, 18.438], [4.947, 9.878, 21.903], [10.197, 4.663, 23.867], [1.705, 10.434, 19.58], [3.192, 2.217, 23.916], [1.514, 1.316, 18.189], [1.046, 6.738, 18.295], [4.937, 4.627, 21.91], [4.941, 3.37, 23.491], [6.645, 5.998, 20.161], [6.692, 4.664, 23.86], [2.824, 7.307, 17.376], [6.045, 7.453, 16.387], [1.356, 5.331, 19.699], [3.202, 5.976, 20.234], [8.44, 7.154, 22.098], [10.194, 0.786, 22.382], [6.692, 2.223, 23.912], [1.442, 8.62, 23.487], [6.692, 0.788, 22.384], [3.194, 7.471, 23.918], [10.191, 9.915, 23.857], [8.443, 1.905, 22.096], [8.982, 3.12, 16.768], [8.768, 3.201, 19.336], [1.445, 3.369, 23.488], [1.442, 4.625, 21.907], [5.704, 9.342, 17.121], [10.166, 3.833, 14.708], [4.132, 7.357, 15.814], [3.646, 2.95, 10.741], [5.694, 0.908, 16.133], [10.222, 0.723, 20.089], [6.275, 2.554, 14.877], [10.15, 7.323, 16.787], [3.391, 8.57, 13.83], [6.404, 7.948, 14.446], [0.071, 9.952, 14.043], [0.169, 7.155, 12.508], [10.0, 9.634, 16.058], [4.459, 0.118, 14.935], [7.505, 8.656, 12.975], [2.816, 1.494, 14.893], [2.861, 9.07, 18.644], [7.526, 0.089, 15.493], [1.937, 6.218, 13.071], [6.243, 5.583, 17.288], [9.407, 8.214, 13.786], [7.24, 4.696, 13.339], [8.327, 2.432, 13.232]]}, "structure_after_r2SCAN": {"cell_angstrom": [10.5, 10.5, 29.0], "elements": "O O Si O O O O O O Si Si O Si Si Si O O O Si O O O Si O O O Si Si O O Si O O O Si O Si O O Si O O O O O Si O Si O Si Si O O Si Si Si O O O O O Si O O O O Si Si O O O O Hf Hf O Hf O O Hf O Hf O O Hf Hf O Hf O Hf O O O O O O Hf O O O O O Hf O Hf O O Hf Hf O O Hf O O O O O O O O O Hf O O O O Hf O O Hf Hf Hf O O Hf O Hf Hf O O O O O Hf O O Nd O O Zr O O Zr Nd O Zr Zr O O Zr Zr O O O O O O O", "tags": "10000100011111010100010000011110100100011101110110011100100100010010101011121212111122212122221111112211112121212221212212112212111122222222112211111111111111111111111", "positions_angstrom": [[5.538, 4.578, 10.039], [2.27, 1.735, 8.272], [4.449, 5.534, 6.074], [8.019, 7.15, 5.082], [8.524, 3.012, 6.306], [0.497, 4.491, 10.267], [5.318, 6.712, 5.334], [0.569, 9.319, 8.522], [6.514, 10.289, 7.572], [3.046, 0.789, 9.432], [2.738, 5.166, 12.052], [5.743, 8.757, 9.566], [9.498, 1.697, 12.294], [8.843, 10.11, 16.324], [6.81, 8.898, 8.389], [9.802, 5.461, 12.708], [5.598, 1.404, 5.709], [8.333, 9.038, 9.016], [6.651, 0.181, 5.974], [6.735, 7.722, 7.28], [9.37, 0.597, 7.725], [4.122, 3.786, 19.116], [8.494, 4.187, 7.419], [1.124, 5.967, 8.197], [9.398, 8.479, 6.773], [2.342, 7.92, 7.051], [1.857, 1.486, 6.684], [9.609, 3.734, 10.056], [4.542, 0.633, 10.122], [9.143, 10.631, 12.432], [7.044, 3.329, 13.37], [7.057, 4.287, 8.119], [3.446, 1.745, 12.904], [2.818, 5.676, 5.98], [5.484, 4.293, 8.464], [2.037, 1.173, 10.716], [4.62, 2.615, 6.207], [8.17, 0.663, 5.537], [8.886, 5.684, 7.003], [5.195, 9.742, 10.771], [1.916, 3.718, 12.299], [8.036, 7.134, 11.767], [1.88, 10.378, 6.452], [4.186, 8.967, 11.729], [9.637, 2.287, 10.802], [1.177, 5.881, 9.806], [4.791, 5.529, 7.67], [4.994, 3.826, 11.332], [6.535, 10.065, 11.659], [1.972, 9.331, 7.686], [1.638, 6.504, 6.731], [8.4, 4.634, 10.696], [10.457, 6.161, 15.278], [8.32, 5.569, 12.038], [9.27, 1.555, 6.402], [6.573, 7.714, 5.66], [0.432, 7.098, 10.572], [0.367, 1.914, 6.125], [4.869, 4.063, 5.474], [6.073, 2.926, 12.127], [4.868, 2.918, 7.808], [9.285, 6.987, 6.12], [3.149, 9.836, 8.678], [4.307, 4.886, 12.38], [9.59, 3.572, 8.447], [6.321, 9.27, 5.187], [2.638, 2.341, 11.669], [9.541, 9.507, 8.029], [8.471, 8.533, 16.663], [3.066, 2.214, 5.887], [2.642, 5.72, 10.522], [0.346, 6.641, 5.729], [5.41, 5.664, 18.89], [8.27, 4.592, 17.604], [10.035, 8.979, 19.043], [3.693, 1.236, 22.074], [6.602, 3.899, 18.651], [8.942, 10.328, 21.595], [5.553, 9.596, 18.764], [7.191, 7.923, 23.608], [8.86, 10.544, 19.51], [2.009, 3.304, 15.558], [10.62, 6.43, 20.072], [5.568, 2.409, 19.509], [10.692, 6.484, 22.085], [3.688, 5.11, 23.559], [8.946, 3.819, 23.181], [3.663, 5.562, 17.383], [5.444, 9.071, 23.179], [7.239, 1.278, 20.018], [1.944, 7.6, 21.793], [5.441, 2.355, 21.788], [5.443, 7.602, 21.79], [3.69, 10.36, 23.542], [9.003, 0.72, 17.574], [8.898, 7.377, 19.45], [1.34, 4.061, 18.346], [1.488, 8.959, 12.789], [0.366, 1.73, 13.212], [1.956, 8.12, 15.775], [10.691, 7.922, 23.608], [3.692, 6.483, 22.085], [3.793, 1.167, 19.976], [10.493, 2.515, 17.984], [4.4, 2.482, 16.314], [7.42, 9.077, 19.404], [7.192, 6.486, 22.082], [3.104, 3.619, 17.301], [10.696, 2.67, 23.602], [5.622, 1.084, 18.058], [8.942, 9.074, 23.18], [2.089, 10.617, 14.775], [8.947, 5.078, 21.602], [1.946, 2.354, 21.783], [1.938, 10.326, 21.595], [9.281, 6.296, 17.829], [7.195, 10.366, 23.551], [5.262, 7.653, 18.177], [5.448, 10.327, 21.596], [10.697, 5.112, 23.559], [2.18, 10.798, 19.3], [3.692, 2.666, 23.608], [1.976, 1.609, 17.85], [1.485, 7.011, 17.994], [5.438, 5.076, 21.602], [5.442, 3.819, 23.183], [7.134, 6.385, 19.867], [7.193, 5.113, 23.553], [3.271, 7.622, 17.191], [6.454, 7.715, 16.137], [1.836, 5.659, 19.441], [3.668, 6.38, 19.929], [8.941, 7.603, 21.791], [10.694, 1.235, 22.075], [7.192, 2.672, 23.604], [1.943, 9.07, 23.179], [7.192, 1.237, 22.076], [3.695, 7.92, 23.611], [10.692, 10.364, 23.55], [8.944, 2.354, 21.788], [9.502, 3.453, 16.424], [9.234, 3.521, 18.987], [1.945, 3.818, 23.181], [1.943, 5.074, 21.6], [6.117, 9.606, 16.87], [10.649, 4.068, 14.382], [4.534, 7.617, 15.611], [3.742, 3.024, 10.689], [6.073, 1.12, 15.948], [10.701, 1.11, 19.777], [6.564, 2.82, 14.798], [10.604, 7.603, 16.48], [3.606, 8.888, 13.863], [6.735, 8.214, 14.228], [0.339, 10.167, 13.828], [0.389, 7.255, 12.548], [10.368, 9.849, 15.837], [4.752, 0.315, 14.814], [7.742, 8.903, 12.713], [3.153, 1.704, 14.817], [3.342, 9.392, 18.442], [7.903, 0.33, 15.246], [2.046, 6.171, 13.106], [6.691, 5.859, 17.007], [9.626, 8.446, 13.63], [7.29, 4.94, 13.157], [8.563, 2.731, 13.144]]}, "notes_on_the_results": {"known_limit": "Where our DFT code holds a lanthanide's 4f shell in the core, it uses pslibrary's PAW files with an added f projector. That projector was set by agreement with VASP, so a repeat in VASP isn't wholly independent. "}, "run_times": ["melt and quench of 2 cells with the learned potential PET-MAD, 64 runs (167 atoms): 2,151 to 5,577 s each on 4 vCPUs (AMD EPYC, Intel Xeon).", "r²SCAN relaxation in our DFT code, 128 runs (167 atoms): 138 to 775 s each on 16 vCPUs (AMD EPYC, Intel Xeon).", "HSE06 single point in our DFT code, 4 runs (167 atoms): 468 to 963 s each on 16 vCPUs (AMD EPYC, Intel Xeon)."]}